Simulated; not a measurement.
{"formula": "TlPd(SO4)2", "space_group": "P-1", "property": "effective masses", "method": {"name": "r²SCAN without spin–orbit coupling or phonons, as the bare bands' conductivity masses, averaged over each edge's carriers at 300 K", "program": "The DFT code and BoltzTraP2 26.3.1"}, "notes": ["A carrier's mass is the harmonic mean over directions.", "The distance to the next band is the least at one k-point, among the states within 0.1 eV of the edge.", "Spin–orbit coupling on its heavy atoms can change the masses markedly.", "The moments are held in their order, which a real crystal may have lost at 300 K. Another order, even of nearly the same energy, can halve or double a heavy mass.", "The remaining notes are on the crystal's structure and ground state.", "r²SCAN can choose the wrong magnetic order, or give one to a crystal that really has none."], "caution": "Some of these results are doubtful; see the notes after them.", "values": {"electron_mass_mₑ": 20, "electron_masses_by_direction_mₑ": {"at 14° from [110]": 11, "at 29° from [1−1−1]": 25, "at 20° from [01−1]": 42}, "electron_density_of_states_mass_mₑ": 14, "effective_density_of_conduction_states_at_300_K_per_cm3": 1.3e+21, "distance_to_the_next_conduction_band_of_its_spin_eV": 0.15, "hole_mass_mₑ": 9.7, "hole_masses_by_direction_mₑ": {"at 3° from [110]": 6.9, "at 8° from [1−10]": 7.2, "at 7° from the normal to the ab plane": 39}, "hole_density_of_states_mass_mₑ": 7.6, "effective_density_of_valence_states_at_300_K_per_cm3": 5.3e+20, "distance_to_the_next_valence_band_of_its_spin_eV": 0.39}, "structure": {"cell": {"a": 4.715, "b": 4.839, "c": 8.842, "alpha": 76.32, "beta": 74.77, "gamma": 61.04}, "sites": [["Tl", "1a", 0, 0, 0], ["Pd", "1h", 0.5, 0.5, 0.5], ["S", "2i", 0.2221, 0.248, 0.2923], ["O", "2i", 0.0977, 0.4815, 0.647], ["O", "2i", 0.2097, 0.9418, 0.3427], ["O", "2i", 0.2849, 0.315, 0.1203], ["O", "2i", 0.4966, 0.2375, 0.3537]], "relaxed_in": "r²SCAN", "starting_structure": "a calculated one from the Alexandria database"}, "ground_state": {"method": "r²SCAN", "program": "dft", "energy_above_hull_meV_per_atom": 17, "magnetic_order": "antiferromagnetic"}, "notes_on_the_results": {"notes": ["The gap of these bands, 1.08 eV, is well under HSE06's, 2.34, so their edges may be other states than the real ones, or have other shapes.", "The magnetic cell is twice as large as the crystal's primitive cell. That folds the bands, so the next band can be the same one, brought from another wavevector.", "The remaining notes are on the crystal's structure and ground state.", "The crystal's relaxation began in space group R-3 with 12 atoms in the primitive cell, and didn't keep that symmetry.", "Without a U, the gap in r²SCAN of a compound with moments on an open d shell can be several times too narrow."], "on_the_method": {"known_error": "We have no test on magnets or on bands as narrow as its electrons' and holes', whose masses depend strongly on the functional, and whose real carriers often hop as small polarons."}}, "run_times": {"this_property": ["r²SCAN single point with band energies, 5 runs (24 atoms, 128 k-points, spin-polarised): from 18 s (bands at 86 k-points) to 62 s (bands at 320 k-points) on 16 vCPUs, summing to 3.0 min.", "BoltzTraP2, band interpolation and Boltzmann transport (24 atoms, 8 bands, 235 irreducible k-points): 3 s on 4 vCPUs (AMD EPYC).", "Together these used 49 vCPU-minutes."]}}